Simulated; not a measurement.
{"formula": "Cu3AlTe4", "space_group": "I-42m", "property": "relaxed structure and formation energy", "method": {"name": "r²SCAN+rVV10", "program": "dft"}, "notes": ["A learned potential took the relaxation's first steps, and DFT finished it. No distortion of lower symmetry was looked for, except any that an order of spins or orbitals brings, so the crystal may be unstable against one.", "The values with spin–orbit coupling rest on a further run, with no atom moved. All the others leave it out.", "The hull is built from a list of measured and predicted phases of these elements, in the same method. Most of those were relaxed by a learned potential and then loosely by DFT, which in a few left the potential's cell as it was.", "In our tests the cohesive energies of 22 transition metals missed by 0.4 eV per atom on average, and a compound carries its elements' errors in proportion.", "The states at the Fermi level are averaged over about 0.1 eV.", "A label such as Cu1 counts that element's sites, in the structure's order.", "The formation energy is relative to fcc Cu, fcc Al and trigonal Te.", "Our list of phases has no other structure of this formula, so none was compared."], "structure": {"cell": {"a": 5.869, "c": 11.973}, "sites": [["Cu", "2a", 0, 0, 0], ["Cu", "4d", 0, 0.5, 0.25], ["Al", "2b", 0, 0, 0.5], ["Te", "8i", 0.243, 0.243, 0.128]], "relaxed_in": "r²SCAN+rVV10", "before_relaxation": {"source": "a guess, made by putting other elements into another crystal's structure, and relaxing or resizing it with learned potentials", "space_group": "I-42m", "cell": {"a": 5.917, "c": 11.959}, "sites": [["Cu", "2a", 0, 0, 0], ["Cu", "4d", 0, 0.5, 0.25], ["Al", "2b", 0, 0, 0.5], ["Te", "8i", 0.2443, 0.2443, 0.1275]]}}, "values": {"formation_energy_eV_per_atom": -0.221, "energy_above_hull_meV_per_atom": 12, "cohesive_energy_eV_per_atom": 3.49, "band_gap_eV": 0.0, "states_at_fermi_level_per_eV_per_atom": 0.63, "unenhanced_sommerfeld_coefficient_mJ_per_K2_per_mol_of_atoms": 1.48, "density_g_per_cm3": 5.86, "volume_Å3_per_atom": 25.77, "magnetic_order": "none", "formation_energy_with_spin_orbit_eV_per_atom": -0.218, "band_gap_with_spin_orbit_eV": 0.0, "states_at_fermi_level_with_spin_orbit_per_eV_per_atom": 0.56, "dimensions_of_bonding": 3, "is_polar": false, "nearest_neighbours_Å": {"Cu–Te": 2.53, "Al–Te": 2.63}, "neighbours": {"Cu1": "4 Te at 2.53 Å [CuTe₄ tetrahedron]", "Cu2": "4 Te at 2.54 Å [CuTe₄ tetrahedron]", "Al": "4 Te at 2.63 Å [AlTe₄ tetrahedron]", "Te": "3 Cu (1 at 2.53 and 2 at 2.54 Å) and 1 Al at 2.63 Å"}, "lowest_mixture_of_other_formulas": [{"formula": "CuTe", "space_group": "Pmmn", "share_of_atoms": 0.5, "formation_energy_eV_per_atom": -0.069, "structure_is_from": "the Materials Project"}, {"formula": "CuAlTe2", "space_group": "I-42d", "share_of_atoms": 0.5, "formation_energy_eV_per_atom": -0.398, "structure_is_from": "the Materials Project"}], "energy_above_that_mixture_meV_per_atom": 12}, "notes_on_the_results": {"notes": ["Through its 4 Te, each Cu shares corners with 8 Cu (Cu–Te–Cu 110 to 112°) and 4 Al. Through its 4 Te, Al shares corners with 12 Cu.", "The relaxed crystal is itself among the listed phases, one built by analogy with a form of Cu₃AlSe₄.", "No lower state came from starting with parallel or opposed spins."], "on_the_method": {"known_error": "On compounds with a large volume per atom in our tests, it missed measured formation enthalpies by 0.06 eV per atom and volumes by 1.7% on average. Its competing phases and elements may have used any of our builds. Put on one zero, their energies agreed within 0.13 meV per atom in nine of ten, but about one magnetic run in fifty ended in another state."}}, "run_times": {"relaxation_and_ground_state": ["The learned potential PET-MAD, first guess at the structure, which DFT may not use (8 atoms): 7 s on 4 vCPUs (AMD EPYC).", "r²SCAN+rVV10 single point, 10 runs (8 atoms): from 9 s (144 k-points, light settings) to 19 s (147 k-points, spin-polarised, light settings) on 4 vCPUs (AMD EPYC), summing to 2.4 min.", "r²SCAN+rVV10 single point, 3 runs (16 atoms, spin-polarised, light settings): from 13 s (72 k-points) to 18 s (108 k-points) on 16 vCPUs (AMD EPYC), summing to 46 s.", "r²SCAN+rVV10 relaxation (8 atoms, 200 k-points, 5 steps): 10 s on 16 vCPUs (AMD EPYC).", "r²SCAN+rVV10 single point with band energies (8 atoms, 245 k-points, bands at 105 k-points): 11 s on 16 vCPUs (AMD EPYC).", "r²SCAN+rVV10 single point with density of states (8 atoms, 5×5×5 k-mesh, 10×10×10 k-mesh for the density of states): 12 s on 16 vCPUs (AMD EPYC).", "r²SCAN+rVV10+SOC single point with density of states (8 atoms, 5×5×5 k-mesh, 10×10×10 k-mesh for the density of states): 29 s on 16 vCPUs (AMD EPYC).", "Together these used 39 vCPU-minutes."]}}